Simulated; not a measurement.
{"formula": "SrSb3", "space_group": "C2/m", "property": "Mössbauer parameters", "of": {"nucleus": "121Sb"}, "method": {"name": "r²SCAN+rVV10", "program": "dft", "known_error": "In our tests its isomer shifts missed 16 measured ones by 0.5 mm/s on average, and its quadrupole couplings missed 83 measured ones of various elements, three of them Sb's, by 10% in the median."}, "notes": ["The parameters are for atoms at rest. Velocities are for the γ ray of 37.13 keV. The coupling is eQVzz, for the ground level's tabulated quadrupole moment Q of −543 mb (Stone, IAEA, INDC(NDS)-0833, 2021). A site's number counts its element's sites in the structure's order.", "The isomer shift is against InSb, from the density at the nucleus by a straight line that is fitted to the measured shifts of 16 sites. In our tests that line put InSb itself at +0.47 mm/s, and not at zero. How well it ranks similar crystals hasn't been tested.", "Spin–orbit coupling is left out, which can move the gradients at and beside Sb. In our tests it moved some heavy elements' by next to nothing, and Bi's in Bi₂Se₃ by over half."], "caution": "The crystal's structure or ground state is in some doubt; see the notes after the results.", "structure": {"cell": {"a": 10.275, "b": 8.473, "c": 6.367, "beta": 111.77}, "sites": [["Sr", "4i", 0.163, 0, 0.3189], ["Sb", "4i", 0.4795, 0, 0.7662], ["Sb", "8j", 0.1378, 0.2196, 0.7892]], "relaxed_in": "r²SCAN+rVV10", "starting_structure": "a calculated one, made by putting other elements into a structure from the Materials Project or the Crystallography Open Database and relaxing it with the learned potential PET-OMat"}, "values": {"sites": {"Sb1": {"isomer_shift_mm_per_s": -1.73, "quadrupole_coupling_mm_per_s": 9.19, "Vzz_1e21_V_per_m2": -21.0, "asymmetry": 0.23, "Vzz_axis": "at 56° to its shortest bond (to Sb)"}, "Sb2": {"isomer_shift_mm_per_s": -0.97, "quadrupole_coupling_mm_per_s": 18.21, "Vzz_1e21_V_per_m2": -41.5, "asymmetry": 0.38, "Vzz_axis": "at 85° to its shortest bond (to Sb)"}}, "mean_isomer_shift_mm_per_s": -1.22}, "ground_state": {"method": "r²SCAN+rVV10", "program": "dft", "energy_above_hull_meV_per_atom": 3, "magnetic_order": "none"}, "notes_on_the_results": {"notes": ["By Löwdin's projections, Sb1's valence shell holds 1.68 s and 3.20 p electrons, of which the p orbital along the axis of Vzz holds 1.23 electrons, and the two across it 0.98 each on average; Sb2's valence shell holds 1.64 s and 3.47 p electrons, of which the p orbital along the axis of Vzz holds 1.48 electrons, and the two across it 1.00 each on average. These counts move charge from anions to cations, so they compare only between sites with like neighbours, and to about 0.03 electron. In our tests such counts followed large changes of a gradient, but not always those of about 10%. In a few test crystals an s electron was worth about −19 mm/s of shift, and a p electron +1.", "The remaining notes are on the crystal's structure and ground state.", "Learned potentials relaxed some other structures of this formula and put them higher, and DFT didn't calculate them, so one may still be lower."]}, "run_times": {"this_property": ["r²SCAN+rVV10 single point with electric field gradients, 2 runs (8 atoms): 16 s (768 k-points) and 28 s (1,690 k-points) on 16 vCPUs (AMD EPYC).", "r²SCAN+rVV10 single point (8 atoms, 336 k-points): 18 s on 16 vCPUs (AMD EPYC).", "Together these used 17 vCPU-minutes."]}}